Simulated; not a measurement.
{"formula": "Ca2B5O9Br", "space_group": "Pnn2", "property": "electric field gradients and quadrupole couplings", "method": {"name": "r²SCAN", "program": "dft", "known_error": "In our tests on 74 crystals, 83 quadrupole couplings of various elements lay typically 10% from the measured ones, and within 25% four times in five, though small ones can be far off."}, "notes": ["The gradients are for atoms at rest. Vzz is the tensor's principal value of largest size. A coupling is the size of eQVzz/h, for the isotope's tabulated quadrupole moment Q (Stone, IAEA, INDC(NDS)-0833, 2021). A site's number counts its element's sites in the structure's order.", "The remaining notes are on the crystal's structure and ground state.", "The gap in r²SCAN is typically 20 to 30% too narrow, by our tests."], "caution": "Some of these results are doubtful; see the notes after them.", "values": {"sites": {"Ca1": {"Vzz_1e21_V_per_m2": 3.94, "asymmetry": 0.41, "isotope": "43Ca", "quadrupole_coupling_size_MHz": 3.88, "highest_NQR_line_MHz": 0.818}, "Ca2": {"Vzz_1e21_V_per_m2": 3.44, "asymmetry": 0.79, "isotope": "43Ca", "quadrupole_coupling_size_MHz": 3.39, "highest_NQR_line_MHz": 0.679}, "B1": {"Vzz_1e21_V_per_m2": 2.58, "asymmetry": 0.09, "isotope": "11B", "quadrupole_coupling_size_MHz": 2.53, "highest_NQR_line_MHz": 1.27}, "B2": {"Vzz_1e21_V_per_m2": -0.41, "asymmetry": 0.3, "isotope": "11B", "quadrupole_coupling_size_MHz": 0.404, "highest_NQR_line_MHz": 0.205}, "B3": {"Vzz_1e21_V_per_m2": -0.53, "asymmetry": 0.55, "isotope": "11B", "quadrupole_coupling_size_MHz": 0.519, "highest_NQR_line_MHz": 0.272}, "B4": {"Vzz_1e21_V_per_m2": -0.31, "asymmetry": 0.39, "isotope": "11B", "quadrupole_coupling_size_MHz": 0.304, "highest_NQR_line_MHz": 0.156}, "B5": {"Vzz_1e21_V_per_m2": 2.52, "asymmetry": 0.11, "isotope": "11B", "quadrupole_coupling_size_MHz": 2.47, "highest_NQR_line_MHz": 1.24}, "O1": {"Vzz_1e21_V_per_m2": 6.88, "asymmetry": 0.41, "isotope": "17O", "quadrupole_coupling_size_MHz": 4.26, "highest_NQR_line_MHz": 1.24}, "O2": {"Vzz_1e21_V_per_m2": 8.18, "asymmetry": 0.33, "isotope": "17O", "quadrupole_coupling_size_MHz": 5.06, "highest_NQR_line_MHz": 1.49}, "O3": {"Vzz_1e21_V_per_m2": 8.47, "asymmetry": 0.61, "isotope": "17O", "quadrupole_coupling_size_MHz": 5.24, "highest_NQR_line_MHz": 1.48}, "O4": {"Vzz_1e21_V_per_m2": 7.88, "asymmetry": 0.78, "isotope": "17O", "quadrupole_coupling_size_MHz": 4.88, "highest_NQR_line_MHz": 1.34}, "O5": {"Vzz_1e21_V_per_m2": 8.47, "asymmetry": 0.85, "isotope": "17O", "quadrupole_coupling_size_MHz": 5.24, "highest_NQR_line_MHz": 1.42}, "O6": {"Vzz_1e21_V_per_m2": 7.73, "asymmetry": 0.51, "isotope": "17O", "quadrupole_coupling_size_MHz": 4.79, "highest_NQR_line_MHz": 1.37}, "O7": {"Vzz_1e21_V_per_m2": 7.19, "asymmetry": 0.44, "isotope": "17O", "quadrupole_coupling_size_MHz": 4.45, "highest_NQR_line_MHz": 1.29}, "O8": {"Vzz_1e21_V_per_m2": 8.2, "asymmetry": 0.08, "isotope": "17O", "quadrupole_coupling_size_MHz": 5.07, "highest_NQR_line_MHz": 1.52}, "O9": {"Vzz_1e21_V_per_m2": -7.71, "asymmetry": 0.97, "isotope": "17O", "quadrupole_coupling_size_MHz": 4.77, "highest_NQR_line_MHz": 1.27}, "Br1": {"Vzz_1e21_V_per_m2": -9.03, "asymmetry": 0.41, "Vzz_axis": "along c", "isotope": "79Br", "quadrupole_coupling_size_MHz": 67.4, "highest_NQR_line_MHz": 34.6}, "Br2": {"Vzz_1e21_V_per_m2": 6.35, "asymmetry": 0.15, "Vzz_axis": "at 47° to its shortest bond (to Ca)", "isotope": "79Br", "quadrupole_coupling_size_MHz": 47.4, "highest_NQR_line_MHz": 23.8}}}, "structure": {"cell": {"a": 11.272, "b": 11.417, "c": 6.269}, "sites": [["Ca", "4c", 0.0364, 0.2476, 0], ["Ca", "4c", 0.2456, 0.4662, 0.332], ["B", "4c", 0.0159, 0.7672, 0.4555], ["B", "4c", 0.1812, 0.7269, 0.6917], ["B", "4c", 0.2067, 0.1916, 0.5182], ["B", "4c", 0.2244, 0.8053, 0.3318], ["B", "4c", 0.2465, 0.5265, 0.7909], ["O", "4c", 0.0516, 0.7396, 0.6562], ["O", "4c", 0.0961, 0.7859, 0.2958], ["O", "4c", 0.0996, 0.2287, 0.3954], ["O", "4c", 0.1951, 0.7523, 0.9146], ["O", "4c", 0.2023, 0.2111, 0.7447], ["O", "4c", 0.2169, 0.6062, 0.6348], ["O", "4c", 0.2197, 0.0613, 0.4897], ["O", "4c", 0.2399, 0.4138, 0.7229], ["O", "4c", 0.2486, 0.8119, 0.5619], ["Br", "2a", 0, 0, 0.9242], ["Br", "2b", 0, 0.5, 0.1584]], "relaxed_in": "r²SCAN", "starting_structure": "a measured one from the Crystallography Open Database"}, "ground_state": {"method": "r²SCAN", "program": "dft", "energy_above_hull_meV_per_atom": 0, "magnetic_order": "none"}, "notes_on_the_results": {"notes": ["By Löwdin's projections, Br1's p orbital along the axis of Vzz holds 1.89 electrons, and the two across it 1.80 each on average; Br2's p orbital along the axis of Vzz holds 1.80 electrons, and the two across it 1.86 each on average. These counts move charge from anions to cations, so they compare only between sites with like neighbours, and to about 0.03 electron. In our tests an imbalance of under 0.2 electron followed the gradient poorly.", "Where the asymmetry is near 1, Vzz's sign and axis say little."]}, "run_times": {"this_property": ["r²SCAN single point with electric field gradients (68 atoms, 54 k-points): 49 s on 16 vCPUs (AMD EPYC).", "r²SCAN single point (68 atoms, 54 k-points): 89 s on 16 vCPUs (AMD EPYC).", "Together these used 37 vCPU-minutes."]}}